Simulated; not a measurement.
{"formula": "ZrCr2", "space_group": "Fd-3m", "property": "relaxed structure and ground state", "method": {"name": "rev-vdW-DF2", "program": "VASP 6.6.1", "in_general": "The crystal is relaxed with density functional theory in VASP, a plane-wave PAW code, using rev-vdW-DF2, a nonlocal van der Waals functional, with spin. DFT starts from a learned potential's guess (PET-MAD or PET-OMat) where that lies near the starting structure, and from the starting structure too where the guess goes far. A few collinear magnetic orders are tried wherever a moment survives, and the relaxation keeps the starting symmetry unless such an order lowers it. All this is at 0 K, for perfectly ordered crystals, without zero-point energy, spin–orbit coupling or a Hubbard U. VASP gives the energies, forces and stresses, and our own optimiser moves the atoms and the cell, with the stress corrected for the finite cutoff."}, "values": {"volume_Å3_per_atom": 14.85, "density_g_per_cm3": 7.27, "formation_energy_eV_per_atom": -0.04, "band_gap_eV": 0.0, "magnetic_order": "none"}, "structure": {"origin_choice": 2, "cell": {"a": 7.091}, "sites": [["Zr", "8a", 0.125, 0.125, 0.125], ["Cr", "16d", 0.5, 0.5, 0.5]], "relaxed_in": "rev-vdW-DF2", "starting_structure": "a measured one from the Crystallography Open Database", "before_relaxation": {"space_group": "Fd-3m", "origin_choice": 2, "cell": {"a": 7.215}, "sites": [["Zr", "8a", 0.125, 0.125, 0.125], ["Cr", "16d", 0.5, 0.5, 0.5]]}}, "measured": ["Measured at an unlisted temperature: a = 7.215 Å (Doklady Akademii Nauk SSSR 161, 1378, 1965; COD 1524738). The relaxed volume is 5.1% smaller."], "notes_on_the_results": {"notes": ["Relaxed ZrCr₂: space group Fd-3m, 6 atoms in the primitive cell, 14.85 Å³ per atom, 7.27 g/cm³", "Neighbours: Zr has 12 Cr at 2.94 Å and 4 Zr at 3.07 Å. Cr has 6 Cr at 2.51 Å and 6 Zr at 2.94 Å [icosahedron].", "Formation energy: −0.040 eV per atom, from hcp Zr (space group P6_3/mmc) and antiferromagnetic bcc Cr (space group Im-3m).", "Magnetism: no moments. No lower state came from starting with parallel or opposed spins.", "Band gap (rev-vdW-DF2): none, so it is a metal. The density of states at the Fermi level, averaged over about 0.1 eV, is 0.62 per eV per atom."]}, "run_times": {"this_calculation": ["VASP, rev-vdW-DF2 single point, 16 runs: from 24 s (6 atoms, 4×4×4 k-mesh, spin-polarised, light settings) to 28 min (12 atoms, 108 k-points, spin-polarised, light settings) on 16 vCPUs, summing to 61 min.", "The learned potential PET-OMat, finite-difference Hessian to precondition DFT's relaxation (6 atoms): 7 s on 4 vCPUs (Intel Xeon).", "VASP, rev-vdW-DF2 relaxation (6 atoms, 6×6×6 k-mesh, 3 steps): 70 s on 16 vCPUs (AMD EPYC).", "VASP, rev-vdW-DF2 single point with band energies (6 atoms, 8×8×8 k-mesh, bands at 68 k-points): 2.0 min on 16 vCPUs (Intel Xeon).", "Together these used 17 vCPU-hours."]}}